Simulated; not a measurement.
{"material": "bilayer CoTe₂", "family": "van der Waals bilayers", "design": {"layer": "CoTe2"}, "joint": "bilayer CoTe₂", "method": "Two layers in vacuum, at 0 K, with their atoms and lattice relaxed in r²SCAN+rVV10 (PAW, 500 eV, and 700 eV for the lattice). They are also pressed up to 1.2 Å closer and relaxed again, and the lower minimum is kept. Stiffnesses are those between the layers' centres of mass, with each plane of atoms free to move as a whole, and that for shear is the mean of two directions. The parted layers keep the joint's lattice. Where a crystal has two unlike gaps that alternate, only one is calculated. Band gaps are found on a k-mesh, where any spin–orbit shift is r²SCAN's, and any shift to HSE06 is interpolated from a mesh that may be coarser. Energies and forces have no spin–orbit coupling or dipole correction. No other stacking, magnetic order or charge-density wave is sought.", "check_against_measurements": {"summary": "Against the shear modes of few-layer graphene, hBN and 18 stacks of chalcogenides, measured by Raman scattering or pump and probe, the mean shear stiffness was 38% off in a change between two of them, and it met the check's bar only without Bi₂Te₃ (Zhao et al., 2014), which had been set aside beforehand. It was too low in every case, and by 26 to 62% in the tellurides, among them MnBi₂Te₄ (Bartram et al., 2022), the only magnet or ternary, and one crystal's softer direction was threefold off (Froehlicher et al., 2017). Against breathing modes the normal stiffness was too low in 17 of 20 crystals, and most of its error is from Bi₂Te₃ and MnBi₂Te₄, whose measurements others contradict. The gap was 0.15 Å wider on average than 26 bulk crystals' (Crystallography Open Database), or 0.08 Å without the four whose outermost atoms are pnictogens. The work of separation missed its bar, and at 0.19 J/m² off in a change did no better than predicting none.", "properties": {"shear stiffness": {"bar": "met", "least_change_taken_as_resolved": "40%"}, "normal stiffness": {"bar": "missed, with an error in a change of 76% on all 20 crystals, against a bar of 28%, and 104% for predicting no change", "least_change_taken_as_resolved": "80%"}, "gap between the layers": {"bar": "missed, with an error in a change of 0.33 Å, against a bar of 0.15, and 0.64 for predicting no change", "least_change_taken_as_resolved": "0.35 Å"}}, "failed": {"work of separation": "an error in a change of 0.19 J/m², against a bar of 0.10 and 0.19 for predicting no change"}}, "start": "The layers began as they lie in a library's structure of the crystal, which a learned potential had relaxed. Their gap began at 2.98 Å. Once relaxed, they were pressed 1.1 Å closer and relaxed again, which led to the same energy, within 0.002 J/m².", "spins": "The spins began parallel. The cell's moment is 0.00 μB.", "k_mesh": [17, 17], "values": {"normal_stiffness_GPa_per_nm": 108.4, "breathing_mode_per_cm": 37.0, "breathing_mode_share_of_rigid_motion": 0.99, "shear_stiffness_GPa_per_nm": 25.0, "shear_modes_per_cm": [17.8, 17.8], "gap_between_outermost_nuclei_angstrom": 2.913, "nearest_atoms": "Te–Te", "nearest_distance_angstrom": 3.61, "work_of_separation_J_per_m2": 0.773, "rigid_pull_angstrom_and_J_per_m2": [[-0.3555, 0.1065], [-0.1755, 0.0216], [0.0045, 0.0], [0.1845, 0.017], [0.3645, 0.0571], [0.5445, 0.1118], [0.7245, 0.1754], [0.9045, 0.2429], [1.0845, 0.3105]], "one_layer_as_it_lies_in_the_joint": {"method": "r²SCAN+rVV10 without spin–orbit coupling", "band_gap_eV": 0}, "bilayer": {"method": "r²SCAN+rVV10 without spin–orbit coupling", "band_gap_eV": 0}}, "structure_before_relaxing": {"lattice_angstrom": [[3.7574, 0.0, 0.0], [-1.8787, 3.254, 0.0], [0.0, 0.0, 22.68]], "symbols": ["Co", "Te", "Te", "Co", "Te", "Te"], "positions_angstrom": [[0.0, 0.0, 8.526], [1.879, 1.085, 7.201], [0.0, 2.169, 9.851], [0.0, 0.0, 14.154], [1.879, 1.085, 12.829], [0.0, 2.169, 15.479]], "layer": [0, 0, 0, 1, 1, 1]}, "structure": {"lattice_angstrom": [[3.6904, 0.0, 0.0], [-1.8452, 3.196, 0.0], [0.0, 0.0, 22.68]], "symbols": ["Co", "Te", "Te", "Co", "Te", "Te"], "positions_angstrom": [[0.0, 0.0, 8.549], [1.845, 1.065, 7.143], [0.0, 2.131, 9.881], [0.0, 0.0, 14.126], [1.845, 1.065, 12.794], [0.0, 2.131, 15.532]], "layer": [0, 0, 0, 1, 1, 1]}, "run_times": ["r²SCAN+rVV10 relaxation of the lattice in the DFT code, 2 runs (6 atoms): 84 to 126 s each on 16 vCPUs (Intel Xeon).", "r²SCAN+rVV10 relaxation, 3 runs (3 to 6 atoms): 7 to 36 s each on 16 vCPUs (AMD EPYC).", "r²SCAN+rVV10 single points, 13 runs (6 atoms): 9 to 178 s each on 16 vCPUs (AMD EPYC, Intel Xeon).", "r²SCAN+rVV10 band edges, 2 runs (3 to 6 atoms): 34 to 37 s each on 16 vCPUs (Intel Xeon)."]}